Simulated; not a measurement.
{"formula": "Ba2Au2Ga", "space_group": "C2/m", "property": "Mössbauer parameters", "of": {"nucleus": "197Au"}, "method": {"name": "r²SCAN", "program": "dft", "known_error": "Those of linear gold(I) were 11 to 38% too small, and those of square-planar gold(III) up to 1.9 mm/s off, most of all where the measured one is near zero."}, "notes": ["Spin–orbit coupling is left out, which can move the gradients at and beside Au. In our tests it moved some heavy elements' by next to nothing, and Bi's in Bi₂Se₃ by over half.", "The line was fitted to shifts from −1.47 to +2.45 mm/s, so one outside that range may be further off."], "values": {"sites": {"Au1": {"isomer_shift_mm_per_s": null, "quadrupole_splitting_mm_per_s": 3.27, "Vzz_1e21_V_per_m2": 29.8, "asymmetry": 0.45, "Vzz_axis": "at 88° to its shortest bond (to Ga)"}, "Au2": {"isomer_shift_mm_per_s": null, "quadrupole_splitting_mm_per_s": -3.0, "Vzz_1e21_V_per_m2": -28.1, "asymmetry": 0.22, "Vzz_axis": "towards a neighbouring Ga"}}}, "structure": {"cell": {"a": 12.284, "b": 4.564, "c": 12.257, "beta": 115.64}, "sites": [["Ba", "4i", 0.0923, 0, 0.3999], ["Ba", "4i", 0.3007, 0, 0.8601], ["Au", "4i", 0.0379, 0, 0.904], ["Au", "4i", 0.3705, 0, 0.3667], ["Ga", "4i", 0.4344, 0, 0.1784]], "relaxed_in": "r²SCAN", "starting_structure": "a calculated one from the Alexandria database"}, "ground_state": {"method": "r²SCAN", "program": "dft", "energy_above_hull_meV_per_atom": 69, "magnetic_order": "none"}, "notes_on_the_results": {"notes": ["The parameters are for atoms at rest. Velocities are for the γ ray of 77.3 keV. The splitting has the sign of eQVzz, for the ground level's tabulated quadrupole moment Q of +547 mb (Stone, IAEA, INDC(NDS)-0833, 2021). A site's number counts its element's sites in the structure's order.", "At Au1 the isomer shift comes out as +5.56 mm/s.", "At Au2 the isomer shift comes out as +6.64 mm/s.", "By Löwdin's projections in the DFT code, Au1's d orbitals hold 9.64 electrons, and dxy + dx²−y² − (dxz + dyz)/2 − dz² is −0.04, with z along the axis of Vzz; Au2's d orbitals hold 9.71 electrons, and dxy + dx²−y² − (dxz + dyz)/2 − dz² is +0.04, with z along the axis of Vzz. These counts move charge from anions to cations, so they compare only between sites with like neighbours, and to about 0.03 electron. A positive imbalance makes Vzz more positive, but uneven p orbitals, which aren't counted, often outweigh it.", "The isomer shift is against a source in Pt, from the density at the nucleus by a straight line that is fitted to the measured shifts of 12 sites. It misses those by nearly a fifth of their range, so the shift isn't given as a value."]}, "run_times": {"this_property": ["r²SCAN single point with electric field gradients (10 atoms, 1,512 k-points): 72 s on 16 vCPUs (Intel Xeon).", "r²SCAN single point with electric field gradients on a coarser k-mesh as a check (10 atoms, 588 k-points): 3.2 min on 4 vCPUs (Intel Xeon).", "r²SCAN single point (10 atoms, 384 k-points): 18 s on 16 vCPUs (AMD EPYC).", "Together these used 37 vCPU-minutes."]}}